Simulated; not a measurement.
{"formula": "CdS", "space_group": "F-43m", "property": "a dopant's or impurity's charge states, levels and formation energy", "of": {"defect": "Cu on Cd's site"}, "series": ["Guests on Cd's site in CdS (F-43m)", "Cu on Cd's site in different crystals"], "results": {"r²SCAN": {"method": {"name": "r²SCAN supercell at one k-point, searched from several starting structures in PBEsol, corrected for its size, and set against HSE06's band edges, with the energies of the states that are stable or nearly so from a larger supercell of 128 atoms", "program": "VASP 6.6.1 for the supercells and the alignment of the band edges, and our DFT code for the host's permittivities, gap in HSE06 and competing phases, with our own scripts for the search, the relaxations and the size correction", "known_error": "As it's run here, against 45 measured levels of 3d metals on a site (19 in Si or Ge), this method was 0.21 eV off on average, or 17% of the gap (101% at worst), and mostly too high, where guessing mid-gap is 24% off. Any that it didn't find in the gap (8) count as at its edge. That missed our pass mark, since it often mistook the change from one guest to another. As it's run here, 30 levels of 3d metals were 0.19 eV from measured ones on average, or 22% of their mean depth, and mostly too high. Any that it didn't find in the gap (1) count as at its edge. The tests of the method as it's run here weren't blind: the calculation, and our rules for which values count, were refined after results on those cases had been seen, though nothing was fitted to them. With earlier builds and no larger supercell, a blind test passed our mark on 28 levels of Ti to Cu, nearly all in tetrahedral semiconductors, whose depths were 0.18 eV from measured ones on average (21% of the mean depth), though both in gaps of over 3.5 eV were 0.8 eV too high. Localised holes have come out as much as 0.8 eV too deep, which for Zn in Ga₂O₃ was 108% of the measured depth. Formation energies were checked only for 8 interstitial 3d metals in Si, and were 0.43 eV (16%) from measured ones on average, and mostly too low.", "formation_energies": "They are VASP's, all raised by 0.07 eV, which is our DFT code's difference from it on single points at a charge of −1, each with its own elements. That is because VASP's PAW files here are lighter."}, "values": {"host_band_gap_in_HSE06_eV": 2.11, "stable_charges": [0, -1], "further_charges_may_be_stable": true, "transition_levels": [{"charges": "0/-1", "rests_on": "the carrier's orbital in the distorted cell without it, which avoids self-interaction", "above_valence_band_eV": 1.45, "below_conduction_band_eV": 0.66, "kind": "hole localised at the defect"}], "formation_energy_with_fermi_level_at_valence_band_top_eV": {"0": 0.48, "-1": 1.93}, "formation_energy_with_fermi_level_in_mid_gap_eV": 0.48, "growth_for_these_energies": {"favours_the_defect": "most", "chemical_potentials_from_elements_at_0_K_eV": {"Cu": -0.2, "Cd": -1.24}, "in_equilibrium_with": ["solid CuS from the Materials Project"]}, "unpaired_electrons": {"0": 1, "-1": 0}, "capture_of_a_carrier": {"charge_before": 0, "captures": "electron", "zero_phonon_line_eV": 0.66, "relaxation_energy_eV": 0.25, "mean_phonon_energy_meV": 20, "huang_rhys_factor": 12.6, "classical_barrier_to_nonradiative_capture_eV": 0.17, "emission_peak_if_radiative_eV": 0.41, "emission_width_at_300_K_eV": 0.27}}, "bader_charges": {"method": "Bader's partition of r²SCAN's density in our DFT code, on VASP's structures and spins, in units of e. They are usually much smaller than formal charges.", "by_the_cell's_charge": {"−1": {"guest": 0.55, "atom_that_it_replaces": 0.94, "nearest_neighbours": [{"element": "S", "count": 4, "mean_charge": -0.92, "in_the_perfect_crystal": -0.94}]}}}, "second_code": {"method": "Our DFT code repeated the stable states in r²SCAN as single points on VASP's structures and spins, with its own PAW files and its own energies of the elements. It then searched each for a lower electronic state, with the spin free and the atoms held. The structures, the band edges, any change in a larger supercell and any hydrogen-like estimate are taken from the first calculation, so those aren't checked. For a localised carrier only the closed shell at its structure was repeated, since its energy is taken from that.", "levels_above_valence_band": {"(0/−1)": {"VASP_eV": 1.45, "dft_eV": 1.47, "difference_as_percent_of_the_gap": 0.9}}, "formation_energy_from_the_elements_in_mid_gap": {"VASP_eV": 1.46, "dft_eV": 1.52, "difference_as_percent": 4.5}, "search_by_charge": {"−1": "It found no state more than 0.05 eV lower."}}}, "HSE06": {"method": {"name": "HSE06 supercell at one k-point, with the atoms relaxed from where r²SCAN left them after a search in PBEsol, and corrected for its size, with r²SCAN's changes of energy in a larger supercell of 128 atoms", "program": "Our DFT code, after the semilocal runs in VASP 6.6.1, with our own scripts for the search, the relaxations and the size correction", "known_error": "As it's run here, against 45 measured levels of 3d metals on a site (19 in Si or Ge), this method was 0.18 eV off on average, or 16% of the gap (101% at worst), where guessing mid-gap is 24% off. Any that it didn't find in the gap (7) count as at its edge. That missed our pass mark, since it often mistook the change from one guest to another. As it's run here, 30 levels of 3d metals were 0.18 eV from measured ones on average, or 21% of their mean depth. Any that it didn't find in the gap (5) count as at its edge. The tests of the method as it's run here weren't blind: the calculation, and our rules for which values count, were refined after results on those cases had been seen, though nothing was fitted to them. It usually binds a localised hole less deeply than the study in r²SCAN does."}, "values": {"host_band_gap_eV": 2.11, "stable_charges": [0, -1], "further_charges_may_be_stable": true, "transition_levels": [{"charges": "0/-1", "above_valence_band_eV": 1.01, "below_conduction_band_eV": 1.1}], "capture_of_a_carrier": {"charge_before": 0, "captures": "electron", "zero_phonon_line_eV": 1.1, "relaxation_energy_eV": 0.28, "mean_phonon_energy_meV": 27, "huang_rhys_factor": 10.2, "classical_barrier_to_nonradiative_capture_eV": 0.61, "emission_peak_if_radiative_eV": 0.82, "emission_width_at_300_K_eV": 0.29}}}, "DD-RSH-CAM": {"method": {"name": "DD-RSH-CAM supercell at one k-point, with the atoms relaxed from where r²SCAN left them after a search in PBEsol, and corrected for its size, with r²SCAN's changes of energy in a larger supercell of 128 atoms", "program": "Our DFT code, after the semilocal runs in VASP 6.6.1, with our own scripts for the search, the relaxations and the size correction", "known_error": "As it's run here, against 42 measured levels of 3d metals on a site (19 in Si or Ge), this method was 0.23 eV off on average, or 19% of the gap (89% at worst), where guessing mid-gap is 24% off. Any that it didn't find in the gap (7) count as at its edge. That missed our pass mark, since it often mistook the change from one guest to another. It gave no value for 3 more. As it's run here, 27 levels of 3d metals were 0.44 eV from measured ones on average, or 51% of their mean depth. We count that as a miss. Any that it didn't find in the gap (7) count as at its edge. It gave no value for 3 more, which may be the harder ones. The tests of the method as it's run here weren't blind: the calculation, and our rules for which values count, were refined after results on those cases had been seen, though nothing was fitted to them. Localised holes have come out over 1 eV too deep, which for Li in MgO is over 150% of the measured depth."}, "values": {"host_band_gap_eV": 2.68, "stable_charges": [0, -1], "further_charges_may_be_stable": true, "transition_levels": [{"charges": "0/-1", "above_valence_band_eV": 2.27, "below_conduction_band_eV": 0.41}], "capture_of_a_carrier": {"charge_before": 0, "captures": "electron", "zero_phonon_line_eV": 0.41, "relaxation_energy_eV": 0.27, "mean_phonon_energy_meV": 27, "huang_rhys_factor": 9.8, "classical_barrier_to_nonradiative_capture_eV": 0.02, "emission_peak_if_radiative_eV": null, "emission_width_at_300_K_eV": null}}}}, "agreement": "The functionals r²SCAN, HSE06 and DD-RSH-CAM agree that this defect can turn negative (an acceptor level), and that it is stable at a charge of 0 and −1. A level counts here however deep it is, and needn't dope the crystal. Further charges may be stable in each. The one level that can be compared is (0/−1): r²SCAN, HSE06 and DD-RSH-CAM put it 69%, 48% and 85% of the way up their gaps, and differ by 37% of the gap. These results aren't independent: the hybrids start from r²SCAN's structures and spins, or from each other's, and try no other charge, and r²SCAN takes HSE06's band edges.", "formation_energy_from_the_elements_in_mid_gap": {"about": "The guest comes from its element at 0 K, and any atom that it replaces returns to its own, so no compound limits their chemical potentials. The Fermi level is in the middle of HSE06's gap, and each method has its own lowest charge there. The elements have r²SCAN's structures and magnetic orders in each method, but for weak moments and moves worth under 0.05 eV, and any change that r²SCAN found in a larger supercell is added in each. Unless it's noted otherwise, the r²SCAN and rev-vdW-DF2 values are VASP's, shifted by our DFT code's difference from it on single points in r²SCAN. The HSE06 value comes from the same code and supercells as its levels, with no dispersion forces. The rev-vdW-DF2 value comes from single points in VASP on r²SCAN's structures and spins, at each charge within 0.5 eV of the lowest in r²SCAN. HSE06's and rev-vdW-DF2's formation energies haven't been checked against measurements. The charge in mid-gap is 0 in r²SCAN, −1 in HSE06.", "r²SCAN": {"program": "VASP, shifted towards our DFT code", "charge": 0, "energy_eV": 1.52}, "HSE06": {"program": "our DFT code", "charge": -1, "energy_eV": 1.73, "by_charge_with_fermi_level_at_valence_band_top_eV": {"0": 1.78, "−1": 2.78}}, "rev-vdW-DF2": {"no_value": "In r²SCAN the state in mid-gap has a localised carrier that this functional isn't expected to hold, so it wasn't run."}, "agreement": {"on_the_sign": "they agree", "spread_eV": 0.21, "spread_as_percent_of_the_mean_size": 13}}, "explaining_quantities": {"about": "These are for the first supercell, and the charges that came out stable, except those whose energy is only an estimate. Each functional relaxes from the last one's structure, and stops once it's predicted to gain under 8 meV more (16 in r²SCAN, after its first step), so distances may be a few hundredths of an Å off its own minimum, or still the last one's. One k-point can split bonds that should be equal, by as much as 6% for a soft centre in a narrow gap, and so a splitting of that size doesn't show a real distortion. A guest's move off its site may be false too. Orbitals are Kohn–Sham ones at the supercell's one k-point, which misses the band edges, and count from that functional's own valence-band top with no correction for the cell's charge, so they aren't transition levels. The nearest atoms needn't all be bonded.", "host_band_edges_on_r²SCAN's_structure_with_the_mean_potentials_aligned": {"r²SCAN": {"valence_band_top_eV": 0.0, "conduction_band_bottom_eV": 1.53}, "HSE06": {"valence_band_top_eV": -0.39, "conduction_band_bottom_eV": 1.72}}, "host_static_permittivity_in_r²SCAN_principal_values": [9.1, 9.1, 9.1], "r²SCAN": {"moments_and_shares": "within VASP's atomic spheres", "nearest_atoms_of_the_replaced_atom_Å": {"S": [2.54, 2.54, 2.55, 2.55]}, "by_charge": {"0": {"nearest_atoms_Å": {"S": [2.34, 2.35, 2.4, 2.42]}, "guest_off_its_site_Å": 0.06, "largest_move_of_a_host_atom_Å": 0.19, "percent_of_the_trapped_carrier_on_the_guest": 77}, "-1": {"no_atom_moved_in_this_functional": true, "nearest_atoms_Å": {"S": [2.32, 2.32, 2.36, 2.36]}, "guest_off_its_site_Å": 0.01, "largest_move_of_a_host_atom_Å": 0.22, "the_cell's_moment_μB": 0, "highest_filled_orbital": {"eV": 0.95, "percent_on_the_guest": 74}, "lowest_empty_orbital": {"eV": 2.47, "percent_on_the_guest": 2}}}}, "HSE06": {"moments_and_shares": "Hirshfeld's and Voronoi's, in our DFT code", "nearest_atoms_of_the_replaced_atom_Å": {"S": [2.54, 2.54, 2.55, 2.55]}, "by_charge": {"0": {"nearest_atoms_Å": {"S": [2.33, 2.33, 2.39, 2.41]}, "guest_off_its_site_Å": 0.05, "largest_move_of_a_host_atom_Å": 0.21, "the_cell's_moment_μB": 1, "moment_on_the_guest_μB": 0.58, "highest_filled_orbital": {"eV": -0.1, "percent_on_the_guest": 1}, "lowest_empty_orbital": {"eV": 1.17, "percent_on_the_guest": 55}}, "-1": {"nearest_atoms_Å": {"S": [2.36, 2.36, 2.39, 2.4]}, "guest_off_its_site_Å": 0.01, "largest_move_of_a_host_atom_Å": 0.18, "the_cell's_moment_μB": 0, "highest_filled_orbital": {"eV": 0.58, "percent_on_the_guest": 46}, "lowest_empty_orbital": {"eV": 3.07, "percent_on_the_guest": 1}}}}, "DD-RSH-CAM": {"moments_and_shares": "Hirshfeld's and Voronoi's, in our DFT code", "nearest_atoms_of_the_replaced_atom_Å": {"S": [2.54, 2.54, 2.55, 2.55]}, "by_charge": {"0": {"nearest_atoms_Å": {"S": [2.37, 2.37, 2.42, 2.43]}, "guest_off_its_site_Å": 0.05, "largest_move_of_a_host_atom_Å": 0.16, "the_cell's_moment_μB": 1, "moment_on_the_guest_μB": 0.91, "highest_filled_orbital": {"eV": -0.12, "percent_on_the_guest": 0}, "lowest_empty_orbital": {"eV": 3.63, "percent_on_the_guest": 2}}, "-1": {"nearest_atoms_Å": {"S": [2.38, 2.38, 2.42, 2.42]}, "guest_off_its_site_Å": 0.01, "largest_move_of_a_host_atom_Å": 0.16, "the_cell's_moment_μB": 0, "highest_filled_orbital": {"eV": 0.25, "percent_on_the_guest": 21}, "lowest_empty_orbital": {"eV": 3.7, "percent_on_the_guest": 1}}}}}, "structure": {"host": {"relaxed_in": "r²SCAN", "relaxed_by": "our DFT code", "cell": {"a": 5.878}, "sites": [["Cd", "4a", 0, 0, 0], ["S", "4c", 0.25, 0.25, 0.25]], "starting_structure": "a measured one from the Crystallography Open Database"}, "defect_in_r²SCAN": {"supercell_vectors_Å": [[-8.816, 0.0, 8.816], [0.0, 8.816, 8.816], [-8.816, 8.816, 0.0]], "the_16_nearest_atoms_from_the_guest_by_charge_Å": {"0": [["S", -1.35, -1.37, 1.33], ["S", 1.31, -1.39, -1.37], ["S", 1.35, 1.43, 1.37], ["S", -1.38, 1.42, -1.39], ["Cd", 2.85, 0.03, -2.9], ["Cd", 2.88, 0.07, 2.89], ["Cd", -2.9, 0.04, 2.87], ["Cd", 2.89, -2.88, -0.01], ["Cd", 0.0, -2.88, 2.9], ["Cd", -2.93, -2.87, -0.04], ["Cd", -2.91, 0.08, -2.92], ["Cd", -0.04, -2.89, -2.95], ["Cd", 2.87, 2.97, 0.0], ["Cd", -0.01, 2.97, 2.89], ["Cd", -2.92, 2.96, -0.04], ["Cd", -0.04, 2.96, -2.92]], "-1": [["S", -1.35, 1.33, -1.34], ["S", 1.34, 1.34, 1.34], ["S", 1.35, -1.37, -1.36], ["S", -1.36, -1.37, 1.36], ["Cd", 2.87, 2.87, 0.04], ["Cd", 2.87, 0.04, 2.88], ["Cd", -0.05, 2.87, -2.88], ["Cd", 0.03, 2.88, 2.88], ["Cd", -2.89, 2.87, -0.04], ["Cd", -2.89, 0.04, -2.88], ["Cd", 2.88, -0.05, -2.89], ["Cd", 2.88, -2.89, -0.04], ["Cd", -2.89, -0.05, 2.88], ["Cd", 0.03, -2.89, -2.89], ["Cd", -0.05, -2.9, 2.88], ["Cd", -2.89, -2.89, 0.04]]}}}, "notes": {"on all the methods": ["Charges from +1 to −3 were calculated, in a supercell of 54 atoms whose images lie 12.5 Å apart. There, at one mean-value k-point, away from Γ, VASP relaxed 28 defect structures with PBEsol, and then, with r²SCAN, the best at each charge that the defect held. A relaxation stops, often at its first step in the second functional, once it is predicted to gain under 4 meV more in the first or 8 meV in the second (16 after its first step), and that gain is counted. One that runs out of steps may have up to 50 meV left. The size correction (after Kumagai and Oba) uses a static permittivity of 9.1. Of the structures in PBEsol, 12 began from random distortions, at charges of +1, 0 and −1. Where PBEsol left other forms near the best there, the lowest few were relaxed in r²SCAN too. That stage found no clearly lower state that is counted.", "Only the nearest neighbours are listed, so longer bonds may be left out.", "Every value leaves out spin–orbit coupling, which in r²SCAN narrows the host's gap by 0.02 eV (1%).", "The host was relaxed with its symmetry kept. On a coarser k-mesh that both codes took, VASP's gap with the supercell's PAW files differs from our DFT code's in HSE06 by −0.006 eV (−0.3%), and in DD-RSH-CAM by +0.008 eV (+0.3%).", "DD-RSH-CAM's share of exact exchange comes from the electronic permittivity in r²SCAN, and wasn't made self-consistent. Fitted to the screening in the random-phase approximation on r²SCAN's bands, its inverse range is 1.23 Å⁻¹.", "The search can still miss a lower structure. In 91 settled defects of a random sample, twelve further random starting structures at each charge that they held lowered the least energy at some Fermi level by over 0.1 eV in 11, in r²SCAN's first supercell. The median of those falls was 0.4 eV (17% of the gap), and the largest 1.9 eV. Counting unstable charges too, 27 of 424 states fell by over 0.1 eV. This record's values include no such further random structures.", "To scale any error here, 0.1 eV is 4.7% of this crystal's gap in HSE06. The tests and other runs of ours that the methods' notes cite mostly used earlier builds of the programs."], "on r²SCAN": ["Aligned by the mean electrostatic potential, HSE06's valence-band top lies 0.39 eV below r²SCAN's, and its conduction-band bottom 0.19 eV above r²SCAN's, whose gap is 1.53 eV with the supercell's settings. Unless it is said below, a deep level stays put while those edges move, so its depth changes by that edge's shift.", "With r²SCAN, VASP also relaxed the states that are stable or nearly so in a larger supercell, of 128 atoms whose images lie 16.6 Å apart, and corrected them likewise. That changed their energies by +0.01 eV at 0, +0.02 eV at 0 with the hole trapped and −0.04 eV at −1. The results include those changes, while the structures and the relaxation that follows a capture are the first cell's. Any other charge takes the change of the nearest one that was repeated without a trapped carrier. Counting from the valence-band top, the first cell alone gave (0/−1) at 1.51 eV.", "At the level (0/−1) the hole is localised on a single Cu (one with 4 S neighbours). Its energy is taken from the orbital that it empties, in the distorted cell with that orbital filled, since r²SCAN would spread it out, and moves with the valence-band top from r²SCAN to HSE06. It isn't known whether the defect can turn positive, since no starting structure put a second hole into the first one's distortion.", "At a charge of −1, it has 4 S at 2.32 to 2.36 Å, where Cd had 4 S at 2.55 Å. At a charge of 0 the defect has the localised hole. 77% of its orbital is on one Cu, with 13% in all on two S nearby. The Cu's 4 bonds to S, of 2.32 to 2.36 Å, change by between −0.02 and +0.10 Å.", "At a charge of 0 the defect can capture an electron from the conduction-band bottom, which frees 0.66 eV. The atoms then move, by 2.5 amu^½ Å in mass-weighted distance, and give 0.25 eV to phonons, so the emission peaks at 0.41 eV. Of that relaxation, 0.12 eV is the correction for the cell's size, mostly for the ions' polarisation beyond it. The motion and its forces are only those within the cell. By the forces that set off that motion, the phonons' mean energy is 20 meV, and so the Huang–Rhys factor is 13. That makes the band 0.17 eV wide at half its height in the cold, and 0.27 eV at 300 K. The two states' parabolas cross 0.17 eV up, which is the classical barrier to capture without light. Any error in HSE06's gap passes into these energies. Stiff modes rule the phonons' mean energy, so the Huang–Rhys factor is a lower bound. This isn't the light of a transition within Cu's own d or f shells, which wasn't calculated. In our tests of an earlier version of this method in GaN, emission peaks were 0.15 to 0.9 eV too low, or 4 to 26% of its gap.", "Where Cu has a partly filled d or f shell, its levels are less sure, since r²SCAN misplaces such a shell.", "With the Fermi level less than 0.18 eV below the conduction-band bottom its energy is below zero, so it would form until it had pushed the Fermi level back.", "The chemical potentials rest on energies at 0 K in r²SCAN, by our DFT code, of the elements, the host and any competing phases, each relaxed within its symmetry and searched for lower magnetic states in small cells. Those phases were picked from lists of known and predicted crystals by earlier calculations and learned potentials' estimates, so one may have been missed. Unmeasured cells that seem to be only the host with a little of the guest weren't counted.", "The formation energy depends only on the difference between the two chemical potentials, and other pairs may give the same."], "on HSE06": ["Our DFT code then relaxed the perfect cell and four of the defect's structures in HSE06, on the same lattice. The perfect cell's atoms hardly moved. The valence-band top is the perfect cell's highest level, moved by HSE06's step from its k-point to the true top, and the gap of 2.1 eV is HSE06's by our DFT code.", "At each structure's end our DFT code searched for a lower electronic state, with the net spin free. The atoms were held in that search, so it can miss a state that is lower only once they have moved. For the states that count it found none more than 0.03 eV lower.", "With r²SCAN, VASP also relaxed the states that are stable or nearly so in a larger supercell, of 128 atoms whose images lie 16.6 Å apart, and corrected them likewise. That changed their energies by +0.02 eV at 0 and −0.04 eV at −1. HSE06 wasn't run in that cell, and its energies at those charges are given the same changes. Any other charge takes the change of the nearest one that was repeated without a trapped carrier. Where its own hole is spread and not trapped, that state takes the change of the one without it.", "As the Fermi level rises through the gap, the defect's charge goes from 0 to −1. (0/−1) lies 1.01 eV above the valence-band top and 1.10 eV below the conduction-band bottom. No positive state was found to be stable in the gap (but no starting structure put a second hole into the first one's distortion).", "Counting from the valence-band top, the study from r²SCAN's energies, in the same gap, has (0/−1) at 1.45 eV. That study's energy at a charge of 0 isn't plain r²SCAN's, whose self-interaction tends to spread a carrier. The trapped hole's energy is taken from its orbital, as calculated in the same structure without that carrier.", "At a charge of −1, it has 4 S at 2.36 to 2.40 Å, where Cd had 4 S at 2.55 Å. At a charge of 0, with one unpaired electron and 58% of the atoms' spin on one Cu, it has 4 S at 2.33 to 2.41 Å, where Cd had 4 S at 2.55 Å.", "The defect's own relaxation in HSE06 gained 0.01 eV at 0 and 0.03 eV at −1. With self-interaction taken out, the study in r²SCAN traps a hole 1.45 eV from the valence-band top, at a charge of 0. Methods can differ by half an eV or more on such a carrier, even on one structure.", "At a charge of 0 the defect can capture an electron from the conduction-band bottom, which frees 1.10 eV. The atoms then move, by 2.2 amu^½ Å in mass-weighted distance, and give 0.28 eV to phonons, so the emission peaks at 0.82 eV. Of that relaxation, 0.13 eV is the correction for the cell's size, mostly for the ions' polarisation beyond it. The motion and its forces are only those within the cell. By the forces that set off that motion, the phonons' mean energy is 27 meV, and so the Huang–Rhys factor is 10. That makes the band 0.21 eV wide at half its height in the cold, and 0.29 eV at 300 K. The two states' parabolas cross 0.61 eV up, which is the classical barrier to capture without light. Any error in HSE06's gap passes into these energies. Stiff modes rule the phonons' mean energy, so the Huang–Rhys factor is a lower bound. This isn't the light of a transition within Cu's own d or f shells, which wasn't calculated. This hybrid's light, as it's calculated here, wasn't checked against measurement.", "Where Cu has a partly filled d or f shell, its levels are less sure, since its starting structures and spins come from semilocal functionals, and a hybrid too can misplace such a shell.", "These further numbers aren't settled. A state at a charge of +1 isn't counted, since a carrier is held only weakly or loosely, and a distortion that wasn't calculated might trap it. If it is counted, then by HSE06's own states, at +1, 0 and −1, the uncounted state at a charge of +1 misses being stable by 0.10 eV. The energy of so spread a hole depends on the cell. At its one k-point, the perfect crystal's highest filled level lies 0.09 eV below the valence-band top, and the hole gains up to 0.10 eV by exchange with itself."], "on DD-RSH-CAM": ["Our DFT code then relaxed the perfect cell and four of the defect's structures in DD-RSH-CAM, on the same lattice. The perfect cell's atoms hardly moved. The valence-band top is the perfect cell's highest level, moved by DD-RSH-CAM's step from its k-point to the true top, and the gap of 2.7 eV is DD-RSH-CAM's by our DFT code. DD-RSH-CAM's share of exact exchange falls from 100% at short range to 18% at long range, which is the inverse of the crystal's electronic permittivity, and is half way between at 0.4 Å.", "At each structure's end our DFT code searched for a lower electronic state, with the net spin free. The atoms were held in that search, so it can miss a state that is lower only once they have moved. For the states that count it found none more than 0.03 eV lower.", "With r²SCAN, VASP also relaxed the states that are stable or nearly so in a larger supercell, of 128 atoms whose images lie 16.6 Å apart, and corrected them likewise. That changed their energies by +0.02 eV at 0 and −0.04 eV at −1. DD-RSH-CAM wasn't run in that cell, and its energies at those charges are given the same changes. Any other charge takes the change of the nearest one that was repeated without a trapped carrier. Where its own hole is spread and not trapped, that state takes the change of the one without it.", "As the Fermi level rises through the gap, the defect's charge goes from 0 to −1. (0/−1) lies 2.27 eV above the valence-band top and 0.41 eV below the conduction-band bottom. No positive state was found to be stable in the gap (but no starting structure put a second hole into the first one's distortion).", "Counting from the valence-band top, the study from r²SCAN's energies, in HSE06's gap of 2.1 eV, has (0/−1) at 1.45 eV. That puts (0/−1) 0.66 eV below HSE06's conduction-band bottom. That study's energy at a charge of 0 isn't plain r²SCAN's, whose self-interaction tends to spread a carrier. The trapped hole's energy is taken from its orbital, as calculated in the same structure without that carrier.", "At a charge of −1, it has 4 S at 2.38 to 2.42 Å, where Cd had 4 S at 2.55 Å. At a charge of 0, with one unpaired electron and 91% of the atoms' spin on one Cu, it has 4 S at 2.37 to 2.43 Å, where Cd had 4 S at 2.55 Å.", "In DD-RSH-CAM some of the charge is in a band at a charge of +1, so that state is left out.", "The defect's own relaxation in DD-RSH-CAM gained 0.08 eV at 0 and 0.09 eV at −1. With self-interaction taken out, the study in r²SCAN traps a hole 1.45 eV from the valence-band top, at a charge of 0. Methods can differ by half an eV or more on such a carrier, even on one structure.", "At a charge of 0 the defect can capture an electron from the conduction-band bottom, which frees 0.41 eV. The atoms then move, by 1.9 amu^½ Å in mass-weighted distance, and give 0.27 eV to phonons, so the emission peaks at 0.15 eV. Of that relaxation, 0.13 eV is the correction for the cell's size, mostly for the ions' polarisation beyond it. The motion and its forces are only those within the cell. By the forces that set off that motion, the phonons' mean energy is 27 meV, and so the Huang–Rhys factor is 9.8. That makes the band 0.20 eV wide at half its height in the cold, and 0.29 eV at 300 K. The two states' parabolas cross 0.02 eV up, which is the classical barrier to capture without light. Any error in DD-RSH-CAM's gap passes into these energies. Stiff modes rule the phonons' mean energy, so the Huang–Rhys factor is a lower bound. This isn't the light of a transition within Cu's own d or f shells, which wasn't calculated. By these energies so much of what the capture frees goes to phonons that it would hardly give light, so its peak and width are only for information. This hybrid's light, as it's calculated here, wasn't checked against measurement.", "Where Cu has a partly filled d or f shell, its levels are less sure, since its starting structures and spins come from semilocal functionals, and a hybrid too can misplace such a shell.", "These further numbers aren't settled. A state at a charge of +1 isn't counted, since some of the charge is in a band. If it is counted, then by DD-RSH-CAM's own states, at +1, 0 and −1, (+1/0) lies 0.11 eV above the valence-band top. The energy of so spread a hole depends on the cell. At its one k-point, the perfect crystal's highest filled level lies 0.10 eV below the valence-band top, and the hole gains up to 0.29 eV by exchange with itself."]}, "run_times": ["HSE06 single point, with a search for lower states, in our DFT code, 2 runs (54 atoms): 137 to 304 s each on 8 vCPUs (Intel Xeon).", "HSE06 relaxation, with a search for lower states, in our DFT code, 5 runs (54 atoms): 259 to 4,642 s each on 8 vCPUs (Intel Xeon).", "HSE06 band edges of the host in our DFT code (2 atoms): 31 s on 16 vCPUs (Intel Xeon).", "DD-RSH-CAM single point, with a search for lower states, in our DFT code, 2 runs (54 atoms): 389 to 576 s each on 8 vCPUs (Intel Xeon).", "DD-RSH-CAM relaxation, with a search for lower states, in our DFT code, 5 runs (54 atoms): 289 to 5,918 s each on 8 vCPUs (Intel Xeon).", "DD-RSH-CAM band edges of the host in our DFT code (2 atoms): 38 s on 16 vCPUs (Intel Xeon).", "HSE06 single point of a reference in our DFT code, 2 runs (1 to 2 atoms): 14 to 22 s each on 8 vCPUs (AMD EPYC).", "r²SCAN single point, with a search for lower states, in our DFT code, 3 runs (54 atoms): 94 to 127 s each on 8 vCPUs (Intel Xeon).", "r²SCAN single point of a reference in our DFT code, 2 runs (1 to 2 atoms): 4 to 8 s each on 8 vCPUs (AMD EPYC, Intel Xeon)."]}